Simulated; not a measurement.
{"formula": "SrSn2F6", "space_group": "C2/c", "property": "Seebeck coefficient against doping and temperature", "of": {"carriers": "electrons"}, "method": {"name": "Boltzmann equation at a constant relaxation time, on HSE06's bands with spin–orbit coupling, as our own script fitted them to its levels and r²SCAN's", "program": "The DFT code and BoltzTraP2 26.3.1", "known_error": "In our only tests with gaps over 1 eV in r²SCAN, on three oxides and TiCoSb, whose gaps reach 2.2 eV, it fell short of all 14 measured coefficients, typically by a third."}, "notes": ["BoltzTraP2 interpolated the bands from 370 k-points that symmetry leaves distinct, and misses further points near the edges by about 1 meV.", "Each mass is that of one parabolic band with as many electrons and the same conductivity or Seebeck coefficient.", "The values without an axis are for grains of all orientations side by side. In so low a symmetry the axes are the conductivity's principal ones, which are found anew at each doping and temperature.", "While one sign of carrier conducts, the coefficient depends on how the relaxation time changes with energy, and not on its length. The second set of values has scattering in proportion to the density of states, which in doped crystals missed measurements by more, nearly always falling short, and sometimes had the wrong sign.", "The highest power factor is sought among the dopings of 10¹⁷ to 10²¹ per cm³ that give the coefficient the carriers' own sign, and leave the Fermi level within 0.5 eV of the gap.", "Doping only moves the Fermi level in the static crystal's bands, which is crude at 10²¹ per cm³. Phonon drag and polarons are left out, and whether the crystal can be so doped or so heated isn't calculated.", "The remaining notes are on the crystal's structure and ground state.", "The gap of a halide in r²SCAN is typically 25 to 35% too narrow, by our tests."], "caution": "The crystal's structure or ground state is in some doubt; see the notes after the results.", "structure": {"cell": {"a": 11.547, "b": 7.908, "c": 7.944, "beta": 124}, "sites": [["Sr", "4e", 0, 0.1356, 0.25], ["Sn", "8f", 0.1671, 0.4114, 0.7657], ["F", "8f", 0.0831, 0.3567, 0.1267], ["F", "8f", 0.1326, 0.0115, 0.5976], ["F", "8f", 0.2048, 0.3942, 0.5327]], "relaxed_in": "r²SCAN", "starting_structure": "a calculated one from the Alexandria database"}, "values": {"net_doping_per_cm3": [1e+18, 1e+19, 1e+20, 1e+21], "seebeck_coefficient_microvolt_per_K": {"300 K": [-610, -413, -222, -71], "600 K": [-696, -498, -302, -118], "900 K": [-736, -537, -340, -146]}, "seebeck_coefficient_with_scattering_by_density_of_states_microvolt_per_K": {"300 K": [-548, -351, -165, -50], "600 K": [-645, -448, -254, -90], "900 K": [-696, -498, -302, -119]}, "seebeck_coefficient_by_axis_microvolt_per_K": {"best conducting": {"300 K": [-615, -417, -227, -78], "600 K": [-702, -504, -307, -121], "900 K": [-738, -540, -342, -145]}, "second": {"300 K": [-605, -408, -217, -71], "600 K": [-693, -494, -298, -117], "900 K": [-733, -534, -337, -143]}, "third": {"300 K": [-610, -412, -220, -59], "600 K": [-690, -492, -296, -116], "900 K": [-735, -536, -339, -150]}}, "conductivity_over_relaxation_time_1e18_per_ohm_m_s": {"300 K": [0.029, 0.29, 2.8, 23], "600 K": [0.024, 0.24, 2.4, 21], "900 K": [0.021, 0.21, 2.1, 18]}, "conductivity_over_relaxation_time_by_axis_1e18_per_ohm_m_s": {"best conducting": {"300 K": [0.037, 0.37, 3.6, 32], "600 K": [0.033, 0.33, 3.2, 29], "900 K": [0.029, 0.29, 2.8, 25]}, "second": {"300 K": [0.027, 0.27, 2.6, 20], "600 K": [0.022, 0.22, 2.2, 18], "900 K": [0.019, 0.19, 1.8, 16]}, "third": {"300 K": [0.023, 0.23, 2.2, 16], "600 K": [0.018, 0.18, 1.8, 15], "900 K": [0.016, 0.15, 1.5, 13]}}, "fermi_level_above_the_conduction_band_bottom_eV": {"300 K": [-0.12, -0.06, 0.01, 0.12], "600 K": [-0.3, -0.18, -0.05, 0.11], "900 K": [-0.5, -0.32, -0.14, 0.08]}, "conductivity_mass_in_electron_masses": {"300 K": [0.97, 0.97, 0.99, 1.2], "600 K": [1.2, 1.2, 1.2, 1.4], "900 K": [1.3, 1.3, 1.4, 1.5]}, "seebeck_mass_in_electron_masses": {"300 K": [2.5, 2.5, 2.5, 2.4], "600 K": [2.4, 2.4, 2.4, 2.2], "900 K": [2.2, 2.2, 2.2, 2.0]}, "highest_power_factor_over_relaxation_time_1e10_W_per_m_K2_s": {"300 K": 16, "600 K": 33, "900 K": 41}, "doping_at_that_power_factor_per_cm3": {"300 K": 3e+20, "600 K": 5e+20, "900 K": 7e+20}, "seebeck_coefficient_at_that_power_factor_microvolt_per_K": {"300 K": -146, "600 K": -171, "900 K": -181}, "gap_of_these_bands_eV": 4.47}, "ground_state": {"method": "r²SCAN", "program": "dft", "energy_above_hull_meV_per_atom": 18, "magnetic_order": "none"}, "notes_on_the_results": {"notes": ["The bands are r²SCAN's, corrected by a fit to HSE06's own levels at 37 k-points. Near the edges the fit misses a point that is left out of it by about 1 meV, on average.", "The bands have a gap of 4.47 eV, against a gap of 3.87 eV in r²SCAN with spin–orbit coupling.", "Within 0.3 eV of their bottom, the conduction bands have minima at a point near k = (0.02, 0.65, −0.32) (4 valleys). Here k is in the reciprocal axes of the conventional cell. Valleys with a barrier of under 15 meV between them count as one.", "The remaining notes are on the crystal's structure and ground state.", "The crystal lies 18 meV per atom above another structure of this formula, one built by analogy in space group P-1."]}, "run_times": {"this_property": ["r²SCAN+SOC single point with band energies, 8 runs (18 atoms, 36 k-points): from 9 s (bands at 7 k-points) to 70 s (bands at 89 k-points) on 16 vCPUs, summing to 4.8 min.", "Gaussian-process model of a hybrid's correction to the bands, 3 runs: 1 s each on 4 vCPUs (Intel Xeon), summing to 3 s.", "HSE06+SOC single point with band energies, 3 runs (18 atoms, 16 k-points, light settings): from 2.1 min to 2.4 min (both of those: bands at 9 k-points) on 32 vCPUs (Intel Xeon), summing to 6.6 min.", "BoltzTraP2, band interpolation and Boltzmann transport (18 atoms, 7 bands, 370 irreducible k-points): 4 s on 4 vCPUs (Intel Xeon).", "BoltzTraP2, band interpolation and search for valleys (18 atoms, 7 bands, 370 irreducible k-points): 2 s on 4 vCPUs (Intel Xeon).", "Together these used 4.8 vCPU-hours."]}}